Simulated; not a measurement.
{"formula": "Pd6Cu5Se", "space_group": "Immm", "property": "plasma frequency and Fermi velocity", "method": {"name": "r²SCAN", "program": "The DFT code and BoltzTraP2 26.3.1", "known_error": "In our tests on 28 metals, its plasma frequencies missed the measured ones by 13% in the median and were mostly too high, most of all in the magnets Fe and FeSn, at 1.7 and 2.6 times the measured."}, "notes": ["BoltzTraP2 interpolated the bands from 1455 irreducible k-points. The sums over the Fermi surface are at 300 K, without spin–orbit coupling. The plasma frequency is Drude's, unscreened. All electrons are taken to have one mean free path λ, which isn't calculated. Correlations that make electrons heavier are left out."], "structure": {"cell": {"a": 4.114, "b": 6.481, "c": 12.349}, "sites": [["Pd", "4g", 0, 0.253, 0], ["Pd", "8l", 0, 0.2432, 0.336], ["Cu", "2b", 0, 0.5, 0.5], ["Cu", "4i", 0, 0, 0.1655], ["Cu", "4j", 0.5, 0, 0.3163], ["Se", "2c", 0.5, 0.5, 0]], "relaxed_in": "r²SCAN", "starting_structure": "a calculated one from the Alexandria database"}, "values": {"plasma_frequency_eV": 3.12, "rms_fermi_velocity_1e5_m_per_s": 3.96, "resistivity_times_mean_free_path_1e-16_ohm_m2": 21.0, "lowest_plasma_frequency_eV": 2.85, "highest_plasma_frequency_eV": 3.52, "resistivity_times_mean_free_path_along_best_axis_1e-16_ohm_m2": 17.1, "resistivity_times_mean_free_path_along_worst_axis_1e-16_ohm_m2": 23.9}, "ground_state": {"method": "r²SCAN", "program": "dft", "energy_above_hull_meV_per_atom": 41, "magnetic_order": "none"}, "notes_on_the_results": {"notes": ["The plasma frequency is 3.52 eV along b, 2.95 along a and 2.85 along c, with a root mean square of 3.12. On their own k-mesh, these sums have 0.33 states per eV and atom at the Fermi level.", "The resistivity times λ is 17.1 × 10⁻¹⁶ Ω m² along b, 23.5 along c and 23.9 along a, with a harmonic mean of 21.0."]}, "run_times": {"this_property": ["r²SCAN single point with band energies, 8 runs (12 atoms, 300 k-points): from 9 s (bands at 93 k-points) to 34 s (bands at 727 k-points) on 16 vCPUs, summing to 3.7 min.", "BoltzTraP2, band interpolation and Boltzmann transport, 4 runs (12 atoms, 5 bands): from 4 s (210 irreducible k-points) to 14 s (1,455 irreducible k-points) on 4 vCPUs (AMD EPYC), summing to 29 s.", "Together these used 61 vCPU-minutes."]}}